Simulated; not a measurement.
{"formula": "La5ScAg4", "space_group": "P4/mmm", "property": "plasma frequency and Fermi velocity", "method": {"name": "r²SCAN", "program": "The DFT code and BoltzTraP2 26.3.1", "known_error": "In our tests on 28 metals, its plasma frequencies missed the measured ones by 13% in the median and were mostly too high, most of all in the magnets Fe and FeSn, at 1.7 and 2.6 times the measured."}, "notes": ["BoltzTraP2 interpolated the bands from 507 irreducible k-points. The sums over the Fermi surface are at 300 K, without spin–orbit coupling. The plasma frequency is Drude's, unscreened. All electrons are taken to have one mean free path λ, which isn't calculated. Correlations that make electrons heavier are left out."], "structure": {"cell": {"a": 3.823, "c": 19.493}, "sites": [["La", "1a", 0, 0, 0], ["La", "2g", 0, 0, 0.1948], ["La", "2g", 0, 0, 0.3891], ["Sc", "1d", 0.5, 0.5, 0.5], ["Ag", "2h", 0.5, 0.5, 0.0966], ["Ag", "2h", 0.5, 0.5, 0.2968]], "relaxed_in": "r²SCAN", "starting_structure": "a calculated one from the Alexandria database"}, "values": {"plasma_frequency_eV": 3.33, "rms_fermi_velocity_1e5_m_per_s": 3.64, "resistivity_times_mean_free_path_1e-16_ohm_m2": 17.9, "lowest_plasma_frequency_eV": 2.14, "highest_plasma_frequency_eV": 3.78, "resistivity_times_mean_free_path_along_best_axis_1e-16_ohm_m2": 14.2, "resistivity_times_mean_free_path_along_worst_axis_1e-16_ohm_m2": 37.1}, "ground_state": {"method": "r²SCAN", "program": "dft", "energy_above_hull_meV_per_atom": 32, "magnetic_order": "none"}, "notes_on_the_results": {"notes": ["The plasma frequency is 3.78 eV in the ab plane and 2.14 along c, with a root mean square of 3.33. On their own k-mesh, these sums have 0.91 states per eV and atom at the Fermi level.", "The resistivity times λ is 14.2 × 10⁻¹⁶ Ω m² in the ab plane and 37.1 along c, with a harmonic mean of 17.9."]}, "run_times": {"this_property": ["r²SCAN single point with band energies (10 atoms, 162 k-points, bands at 44 k-points): 33 s on 4 vCPUs (AMD EPYC).", "r²SCAN single point with band energies, 6 runs (10 atoms, 162 k-points): from 13 s (bands at 98 k-points) to 44 s (bands at 320 k-points) on 16 vCPUs (AMD EPYC), summing to 3.1 min.", "BoltzTraP2, band interpolation and Boltzmann transport, 4 runs (10 atoms): from 5 s (9 bands, 44 irreducible k-points) to 7 s (10 bands, 507 irreducible k-points) on 4 vCPUs (AMD EPYC), summing to 22 s.", "Together these used 54 vCPU-minutes."]}}